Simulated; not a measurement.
{"formula": "La3SbO7", "space_group": "Cmcm", "property": "phonon spectrum", "method": {"name": "harmonic phonons by finite displacements in r²SCAN", "program": "The DFT code for the forces and phonopy 4.13 for the interpolation, with our own scripts for the force constants and sums", "known_error": "In our tests of r²SCAN on insulators without moments, the highest optical frequency at Γ, without any longitudinal shift, was typically 1.3% from the measured one (91 crystals) and the entropy at 298 K 1.2% (62), with nine in ten within about 6 and 4%, but one soft polar mode was 30% too low."}, "notes": ["The force constants are from frozen waves at 6 distinct wavevectors, on a superlattice that is at least 13 Å across.", "The LO–TO splitting is from Born charges and ε∞ found by perturbation theory with r²SCAN.", "The sums over the modes are given whether or not the crystal survives to each temperature, and leave out anharmonicity and thermal expansion.", "An instability between the calculated wavevectors could be missed, as could a weak one to a uniform strain.", "The Debye temperature is that of a Debye spectrum with the same mean frequency, and can lie far from the usual one, which rests on the sound waves.", "The dispersion's lines are in the reciprocal axes of the conventional cell, and run from Γ up to the wave that doubles the primitive cell. A point with * is interpolated, which is least sure for the lowest branches, and can make a real mode imaginary. At ζ = 0 the longitudinal modes have their shift for that direction.", "Wavevectors q are in the reciprocal axes of the conventional cell. After ≡ comes the shortest equivalent one.", "The values leave out spin–orbit coupling.", "The remaining notes are on the crystal's structure and ground state.", "A crystal with this formula and space group has been made, but this one began from another, predicted structure, and needn't have the same arrangement of atoms.", "The gap in r²SCAN is typically 20 to 30% too narrow, by our tests."], "caution": "The crystal's structure or ground state is in some doubt; see the notes after the results.", "values": {"has_imaginary_modes": false, "highest_frequency_cm-1": 707, "optical_frequencies_at_gamma_cm-1": [46, 57, 82, 88, 91, 103, 120, 121, 125, 128, 132, 142, 143, 144, 156, 161, 174, 175, 182, 182, 191, 205, 219, 231, 243, 247, 248, 256, 271, 278, 288, 296, 301, 308, 316, 319, 334, 334, 336, 342, 343, 353, 356, 381, 405, 405, 406, 406, 432, 446, 479, 479, 501, 519, 535, 538, 578, 583, 596, 610, 629, 664, 707], "frequencies_at_zone_boundary_cm-1": {"q = (0, 0, 1/2)": [49, 49, 67, 67, 75, 75, 109, 109, 116, 116, 124, 124, 124, 124, 143, 143, 158, 158, 158, 158, 172, 172, 195, 195, 209, 209, 231, 231, 239, 239, 272, 272, 304, 304, 313, 313, 314, 314, 328, 328, 334, 334, 351, 351, 362, 362, 393, 393, 404, 404, 444, 444, 479, 479, 483, 483, 564, 564, 578, 578, 586, 586, 599, 599, 699, 699], "q = (1, 0, 0) ≡ (0, 1, 0)": [52, 68, 69, 80, 89, 90, 96, 97, 98, 98, 101, 123, 124, 126, 140, 145, 149, 151, 161, 162, 167, 177, 193, 193, 204, 223, 231, 250, 255, 256, 257, 265, 273, 303, 304, 316, 321, 323, 325, 326, 331, 342, 346, 350, 353, 366, 369, 373, 381, 418, 450, 459, 463, 476, 484, 494, 511, 523, 549, 553, 597, 632, 652, 653, 672, 703], "q = (1/2, 1/2, 0)": [53, 67, 71, 71, 77, 80, 89, 104, 105, 115, 116, 125, 125, 128, 130, 134, 149, 153, 154, 157, 181, 184, 191, 197, 212, 221, 230, 242, 245, 262, 266, 270, 278, 288, 293, 312, 314, 316, 320, 325, 335, 339, 352, 356, 369, 370, 377, 381, 390, 406, 447, 457, 458, 484, 500, 506, 512, 528, 540, 586, 595, 602, 631, 667, 668, 705], "q = (1, 0, 1/2) ≡ (0, 1, 1/2)": [55, 55, 85, 85, 94, 94, 96, 96, 107, 107, 111, 111, 137, 137, 137, 137, 145, 145, 167, 167, 181, 181, 193, 193, 210, 210, 225, 225, 247, 247, 268, 268, 297, 297, 305, 305, 306, 306, 335, 335, 342, 342, 359, 359, 363, 363, 371, 371, 378, 378, 461, 461, 462, 462, 492, 492, 525, 525, 566, 566, 606, 606, 628, 628, 700, 700], "q = (1/2, 1/2, 1/2)": [65, 65, 79, 79, 92, 92, 95, 95, 98, 98, 126, 126, 131, 131, 143, 143, 151, 151, 167, 167, 186, 186, 189, 189, 193, 193, 233, 233, 256, 256, 266, 266, 288, 288, 303, 303, 314, 314, 329, 329, 342, 342, 354, 354, 364, 364, 379, 379, 388, 388, 453, 453, 473, 473, 490, 490, 542, 542, 576, 576, 585, 585, 628, 628, 699, 699]}, "dispersion_cm-1": {"(ζ, 0, 0)": {"ζ = 0": [0, 0, 0, 57, 62, 82, 88, 91, 103, 120, 121, 125, 128, 141, 142, 143, 156, 161, 174, 175, 181, 182, 182, 191, 205, 219, 231, 243, 247, 248, 257, 271, 278, 288, 296, 301, 308, 316, 324, 334, 334, 336, 342, 353, 356, 381, 405, 405, 405, 406, 432, 446, 458, 479, 501, 512, 519, 535, 538, 578, 583, 610, 629, 663, 664, 707], "ζ = 1/2*": [60, 63, 71, 71, 79, 83, 91, 101, 105, 106, 116, 117, 120, 132, 134, 135, 152, 153, 164, 169, 171, 180, 193, 199, 210, 219, 233, 242, 243, 252, 258, 268, 278, 303, 306, 309, 312, 317, 319, 326, 334, 336, 347, 350, 364, 375, 380, 388, 393, 400, 442, 458, 465, 478, 501, 508, 510, 523, 543, 566, 595, 630, 633, 657, 667, 705], "ζ = 1": [52, 68, 69, 80, 89, 90, 96, 97, 98, 98, 101, 123, 124, 126, 140, 145, 149, 151, 161, 162, 167, 177, 193, 193, 204, 223, 231, 250, 255, 256, 257, 265, 273, 303, 304, 316, 321, 323, 325, 326, 331, 342, 346, 350, 353, 366, 369, 373, 381, 418, 450, 459, 463, 476, 484, 494, 511, 523, 549, 553, 597, 632, 652, 653, 672, 703]}, "(0, ζ, 0)": {"ζ = 0": [0, 0, 0, 46, 57, 82, 88, 93, 103, 120, 121, 125, 128, 132, 142, 143, 144, 156, 161, 174, 182, 182, 189, 199, 205, 219, 231, 243, 247, 248, 256, 278, 288, 296, 301, 308, 316, 319, 334, 334, 336, 341, 342, 343, 353, 356, 405, 405, 406, 407, 432, 446, 446, 479, 501, 509, 519, 535, 538, 583, 596, 610, 629, 661, 664, 707], "ζ = 1/2*": [44, 54, 55, 59, 81, 89, 89, 99, 102, 112, 118, 119, 124, 128, 128, 135, 137, 153, 155, 170, 172, 185, 195, 205, 207, 215, 234, 243, 255, 262, 263, 265, 282, 293, 307, 310, 317, 317, 331, 331, 333, 336, 338, 343, 362, 363, 377, 393, 394, 413, 446, 450, 453, 484, 496, 506, 509, 526, 546, 563, 591, 631, 640, 657, 668, 705], "ζ = 1": [52, 68, 69, 80, 89, 90, 96, 97, 98, 98, 101, 123, 124, 126, 140, 145, 149, 151, 161, 162, 167, 177, 193, 193, 204, 223, 231, 250, 255, 256, 257, 265, 273, 303, 304, 316, 321, 323, 325, 326, 331, 342, 346, 350, 353, 366, 369, 373, 381, 418, 450, 459, 463, 476, 484, 494, 511, 523, 549, 553, 597, 632, 652, 653, 672, 703]}, "(0, 0, ζ)": {"ζ = 0": [0, 0, 0, 46, 57, 82, 88, 91, 104, 120, 121, 125, 128, 132, 143, 144, 144, 156, 161, 174, 175, 182, 182, 191, 205, 219, 241, 243, 247, 256, 271, 278, 280, 288, 296, 301, 310, 319, 334, 334, 336, 342, 343, 353, 356, 381, 405, 405, 406, 407, 432, 446, 479, 479, 484, 501, 519, 538, 578, 579, 583, 596, 610, 656, 664, 707], "ζ = 1/4*": [32, 39, 50, 56, 67, 79, 97, 98, 104, 118, 120, 121, 130, 131, 143, 144, 155, 158, 163, 168, 168, 176, 184, 192, 212, 215, 230, 232, 249, 259, 263, 272, 295, 298, 301, 306, 313, 318, 326, 334, 336, 340, 346, 353, 356, 381, 390, 402, 405, 406, 434, 462, 463, 479, 483, 496, 538, 552, 578, 579, 579, 596, 606, 625, 685, 706], "ζ = 1/2": [49, 49, 67, 67, 75, 75, 109, 109, 116, 116, 124, 124, 124, 124, 143, 143, 158, 158, 158, 158, 172, 172, 195, 195, 209, 209, 231, 231, 239, 239, 272, 272, 304, 304, 313, 313, 314, 314, 328, 328, 334, 334, 351, 351, 362, 362, 393, 393, 404, 404, 444, 444, 479, 479, 483, 483, 564, 564, 578, 578, 586, 586, 599, 599, 699, 699]}}, "density_of_states": {"bin_width_cm-1": 40, "percent_of_modes": [0, 6, 11, 11, 8, 5, 8, 8, 10, 8, 1, 6, 4, 4, 3, 3, 2, 2]}, "mean_frequency_cm-1": 302, "mean_frequency_by_element_cm-1": {"La": 137, "Sb": 233, "O": 382}, "debye_temperature_of_the_mean_frequency_K": 579, "widest_gap_cm-1": 14, "branch_groups": [{"branches": 50, "range_cm-1": [0, 418], "kinetic_energy_percent": {"O": 53, "La": 36, "Sb": 11}}, {"branches": 16, "range_cm-1": [432, 707], "kinetic_energy_percent": {"O": 96}}], "zero_point_energy_meV_per_atom": 56.1, "vibrational_free_energy_meV_per_atom": {"50 K": 56, "100 K": 54, "200 K": 42, "298 K": 22, "600 K": -76, "1000 K": -264}, "vibrational_entropy_J_per_K_mol_atoms": {"50 K": 1.9, "100 K": 6.4, "200 K": 15.6, "298 K": 23.1, "600 K": 38.7, "1000 K": 51.0}, "isochoric_heat_capacity_J_per_K_mol_atoms": {"50 K": 4.0, "100 K": 9.6, "200 K": 16.9, "298 K": 20.4, "600 K": 23.6, "1000 K": 24.4}, "isochoric_specific_heat_at_298_K_J_per_g_K": 0.345, "mean_on_site_force_constant_N_per_m": {"La": 195, "Sb": 523, "O": 161}, "rms_displacement_along_one_axis_at_298_K_Å": {"La": 0.073, "Sb": 0.055, "O": 0.091}, "rms_displacement_along_one_axis_at_0_K_Å": {"La": 0.033, "Sb": 0.029, "O": 0.059}, "rms_displacement_by_axis_at_298_K_Å": {"La": {"a": 0.084, "b": 0.07, "c": 0.065}, "Sb": {"a": 0.059, "b": 0.054, "c": 0.053}, "O": {"a": 0.1, "b": 0.09, "c": 0.081}}}, "structure": {"cell": {"a": 7.762, "b": 11.089, "c": 7.835}, "sites": [["La", "4a", 0, 0, 0], ["La", "8g", 0.2357, 0.2648, 0.25], ["Sb", "4b", 0, 0.5, 0], ["O", "4c", 0, 0.1335, 0.25], ["O", "4c", 0, 0.4447, 0.25], ["O", "4c", 0, 0.8717, 0.25], ["O", "16h", 0.1873, 0.3791, 0.5266]], "relaxed_in": "r²SCAN", "starting_structure": "a calculated one from the Alexandria database"}, "ground_state": {"method": "r²SCAN", "program": "dft", "energy_above_hull_meV_per_atom": 5, "magnetic_order": "none"}, "notes_on_the_results": {"notes": ["The optical frequencies at Γ are without the shift of the longitudinal modes, which takes none above the highest.", "The zone's boundary is listed only where a wave doubles the cell. The softest mode there has 97% of its kinetic energy on La, and moves the atoms mostly along a. La moves furthest.", "The remaining notes are on the crystal's structure and ground state.", "The crystal lies 5 meV per atom above another structure of this formula, one from the Materials Project in space group Cmcm too but with its atoms arranged differently."]}, "run_times": {"this_property": ["r²SCAN single point, 25 runs (22 atoms, 32 k-points): 20 to 34 s each on 4 vCPUs (AMD EPYC), summing to 11 min.", "r²SCAN single point, 68 runs (44 atoms, 16 k-points): 13 to 22 s each on 16 vCPUs (AMD EPYC), summing to 20 min.", "r²SCAN DFPT permittivity and Born charges with their ground state (22 atoms, 36 k-points, further k-points of its own for the field's response): 16 s on 16 vCPUs (AMD EPYC).", "phonopy, phonon spectrum and thermal properties from given force constants (22 atoms): 5 s on 4 vCPUs (AMD EPYC).", "phonopy, phonon density of states from given force constants (22 atoms): 3 s on 4 vCPUs (AMD EPYC).", "phonopy, phonon dispersion from given force constants (22 atoms): 2 s on 4 vCPUs (AMD EPYC).", "Together these used 6.1 vCPU-hours."]}}